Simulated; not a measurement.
{"formula": "Cd4ZnO5", "space_group": "R3m", "property": "surface energy and band edges", "of": {"face": "(1 0 -1 1)", "terminations": ["half a plane of O, with Cd at 0.15 Å, O at 0.62 Å and Zn at 0.76 Å beneath it as cut", "half a plane of O, with Cd at 0.44 Å, O at 0.59 Å, Cd at 1.06 Å, O at 1.21 Å, Cd at 1.65 Å, O at 1.80 Å and Zn at 2.26 Å beneath it as cut"]}, "method": {"name": "r²SCAN on a slab", "program": "dft"}, "notes": ["The cut leaves half of one plane on each side, and a face that ends in a whole plane can have very different values.", "The cut breaks 11.8 Cd–O (2.18 Å) and 2.0 Zn–O (2.08 Å) bonds per nm², for the two new faces together.", "The slab's two sides differ, so its energy and stress are their means, and any pair of numbers is in the order of the terminations.", "The slab is bare and stoichiometric. A learned potential (PET-OMat) chose its cut.", "The remaining notes are on the crystal's structure and ground state.", "The gap of an oxide of Zn, Cd, In or tetravalent Sn in r²SCAN is often half the real one."], "caution": "Some of these results are doubtful; see the notes after them.", "values": {"mean_surface_energy_J_per_m2": null, "ionisation_energy_eV": null, "electron_affinity_eV": null}, "structure": {"cell": {"a": 3.489, "c": 43.648}, "sites": [["Cd", "3a", 0, 0, 0], ["Cd", "3a", 0, 0, 0.1951], ["Cd", "3a", 0, 0, 0.4025], ["Cd", "3a", 0, 0, 0.5975], ["Zn", "3a", 0, 0, 0.7985], ["O", "3a", 0, 0, 0.0499], ["O", "3a", 0, 0, 0.245], ["O", "3a", 0, 0, 0.4529], ["O", "3a", 0, 0, 0.6475], ["O", "3a", 0, 0, 0.8428]], "relaxed_in": "r²SCAN", "starting_structure": "a calculated one from the Alexandria database", "slab": {"atoms": 120, "thickness_A": 18.1, "surface_cell": {"a": 6.98, "b": 14.69, "gamma": 96.8}}}, "ground_state": {"method": "r²SCAN", "program": "dft", "energy_above_hull_meV_per_atom": 110, "magnetic_order": "none"}, "notes_on_the_results": {"notes": ["As cut, the slab seems to have an electric field inside, from a polar cut or from charge that passes between its sides, and it wasn't relaxed. Another termination of this face needn't have one. Such a field tilts a slab's levels, and makes its energy depend on its thickness. So its figures are unreliable, and none is given as a value."], "on_the_method": {"known_error": "None applies, since it gives no value."}}, "run_times": {"this_property": ["The learned potential PET-OMat, first guess at the structure, which DFT may not use (10 atoms): 7 s on 4 vCPUs (Intel Xeon).", "The learned potential PET-OMat, screening and relaxations of candidate slabs, 4 runs (at most 128 atoms): from 1.8 min (1 face) to 4.6 min (14 faces) on 16 vCPUs, summing to 14 min.", "r²SCAN relaxation in a fixed cell, 5 runs (cell with vacuum): from 40 s (60 atoms, 8 k-points, 4 steps) to 4.4 min (60 atoms, 33 k-points, 10 steps) on 16 vCPUs (AMD EPYC), summing to 8.8 min.", "r²SCAN single point, 5 runs: from 20 s (10 atoms, 200 k-points) to 4.2 min (60 atoms, 10 k-points, cell with vacuum) on 4 vCPUs, summing to 8.4 min.", "r²SCAN single point, 19 runs: from 18 s (20 atoms, 120 k-points) to 7.5 min (120 atoms, 32 k-points, cell with vacuum) on 16 vCPUs (AMD EPYC), summing to 39 min.", "r²SCAN single point with band energies, 2 runs (cell with vacuum): 2.7 min (90 atoms, 10 k-points, bands at 17 k-points) and 4.3 min (60 atoms, 64 k-points, bands at 29 k-points) on 16 vCPUs (AMD EPYC).", "r²SCAN single point with band energies, 2 runs (10 atoms, bands at 1 k-point): 10 s (121 k-points) and 13 s (169 k-points) on 4 vCPUs (AMD EPYC).", "HSE06 single point (10 atoms, 121 k-points): 18 s on 16 vCPUs (Intel Xeon 6975P-C).", "HSE06 single point (60 atoms, 6 k-points, cell with vacuum): 4.3 min on 16 vCPUs (AMD EPYC).", "Together these used 20 vCPU-hours.", "These runs were for 6 cuts of its faces together."]}}